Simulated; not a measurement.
{"formula": "C14H24O2", "space_group": "P2_1", "property": "orbital make-up of the electronic states", "method": {"name": "r²SCAN+rVV10, with Löwdin's projections of the states", "program": "our DFT code", "known_error": "In our tests on 61 crystals, our DFT code and VASP agreed within 0.05 eV on a centre and 1 point on a share nine times in ten, but another choice of orbitals often changes a share by 10 to 60% of itself, and typically moves a centre by 0.1 eV, or by 0.3 for an early metal's d and 0.7 for a metal's p."}, "notes": ["Our DFT code projects the states on free atoms' orbitals, made orthogonal by Löwdin's method, and our own script averages over energy, so counts and shares are approximate.", "A shell's centre is the mean energy of the middle 80% of its filled states, over all its element's atoms, and its marks are the means around their 10% and 90% points. Its count includes its share of the bonds, so a formally empty shell has one too.", "What a shell has below the lowest energy that is counted, as in the 2s bands of N, O and F, is left out, so its count can be short.", "Energies are from the valence-band top, and states are counted down to −12 eV. A shell may have gaps between its marks, so its centre is a mean and needn't be a level. Weight in a distant band can pull a mark far out, and the centre too.", "The shares of the highest filled and the lowest empty state are means over any states that are degenerate with them. Those within 0.3 eV can differ, since a flatter band nearby can outweigh that state.", "The rest of the states lies in shells that aren't named, such as most elements' outer s, or in no orbital, as between the atoms.", "The remaining notes are on the crystal's structure and ground state.", "In a crystal of molecules, the gap in r²SCAN+rVV10 was typically 35 to 45% narrower than by G₀W₀ in our tests."], "structure": {"cell": {"a": 6.375, "b": 9.181, "c": 10.154, "beta": 97.7}, "sites": [["C", "2a", 0.0507, 0, 0.0946], ["C", "2a", 0.1197, 0.9483, 0.2335], ["C", "2a", 0.1825, 0.7548, 0.6126], ["C", "2a", 0.1869, 0.108, 0.6439], ["C", "2a", 0.1838, 0.899, 0.8908], ["C", "2a", 0.2186, 0.0107, 0.0041], ["C", "2a", 0.2241, 0.1648, 0.9466], ["C", "2a", 0.3654, 0.9111, 0.8072], ["C", "2a", 0.3785, 0.0649, 0.7445], ["C", "2a", 0.3804, 0.781, 0.712], ["C", "2a", 0.3997, 0.1764, 0.8592], ["C", "2a", 0.4061, 0.4481, 0.4223], ["C", "2a", 0.4198, 0.5711, 0.3227], ["C", "2a", 0.4218, 0.3008, 0.3561], ["H", "2a", -0.0119, 0.9454, 0.2917], ["H", "2a", 0.0295, 0.9188, 0.8319], ["H", "2a", 0.0362, 0.087, 0.6801], ["H", "2a", 0.0412, 0.7483, 0.6625], ["H", "2a", 0.0692, 0.1885, 0.8903], ["H", "2a", 0.1556, 0.8393, 0.5368], ["H", "2a", 0.1905, 0.84, 0.2299], ["H", "2a", 0.1943, 0.2249, 0.6239], ["H", "2a", 0.179, 0.7894, 0.9324], ["H", "2a", 0.183, 0.0526, 0.5488], ["H", "2a", 0.1999, 0.6512, 0.5627], ["H", "2a", 0.2473, 0.0193, 0.279], ["H", "2a", 0.2506, 0.2443, 0.0272], ["H", "2a", 0.2557, 0.4541, 0.4629], ["H", "2a", 0.2837, 0.5629, 0.2442], ["H", "2a", 0.2866, 0.2883, 0.2778], ["H", "2a", 0.304, 0.6187, 0.8296], ["H", "2a", 0.3718, 0.9885, 0.0628], ["H", "2a", 0.4027, 0.2868, 0.8178], ["H", "2a", 0.4091, 0.6776, 0.3701], ["H", "2a", 0.4128, 0.2116, 0.4265], ["H", "2a", 0.4482, 0.6589, 0.0786], ["H", "2a", 0.4704, 0.9595, 0.4921], ["H", "2a", 0.5117, 0.9019, 0.8778], ["O", "2a", 0.1328, 0.5347, 0.9437], ["O", "2a", 0.4253, 0.6504, 0.7881]], "relaxed_in": "r²SCAN+rVV10", "starting_structure": "a measured one from the Crystallography Open Database"}, "values": {"filled_shells": {"C 2p": {"electrons_per_atom": 3.0, "centre_eV": -4.18, "lower_mark_eV": -8.1, "upper_mark_eV": -1.5}, "H 1s": {"electrons_per_atom": 0.7, "centre_eV": -4.56, "lower_mark_eV": -9.6, "upper_mark_eV": -1.8}, "O 2p": {"electrons_per_atom": 4.7, "centre_eV": -3.12, "lower_mark_eV": -7.3, "upper_mark_eV": -0.2}}, "shares_within_0.3_eV_of_the_valence_band_top_percent": {"O 2p": 54, "C 2p": 39, "H 1s": 5, "the rest": 3}, "shares_within_0.3_eV_of_the_conduction_band_bottom_percent": {"C 2p": 60, "O 2p": 26, "H 1s": 8, "the rest": 6}, "shares_of_the_highest_filled_state_percent": {"O 2p": 51, "C 2p": 42, "H 1s": 5, "the rest": 3}, "shares_of_the_lowest_empty_state_percent": {"C 2p": 60, "O 2p": 25, "H 1s": 8, "the rest": 7}}, "ground_state": {"method": "r²SCAN+rVV10", "program": "our DFT code", "energy_above_hull_meV_per_atom": 81, "magnetic_order": "none"}, "notes_on_the_results": {"notes": ["The remaining notes are on the crystal's structure and ground state.", "Its volume ends 6% smaller than in the measured structure from which it began. The calculation leaves out thermal and zero-point expansion."]}, "run_times": {"this_property": ["Our DFT code, r²SCAN+rVV10 single point with density of states (80 atoms, 36 k-points, 324-point k-mesh for the density of states): 3.0 min on 16 vCPUs (AMD EPYC)."]}}